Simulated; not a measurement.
{"formula": "BaSnO3", "space_group": "C2/c", "property": "effective masses", "method": {"name": "r²SCAN without spin–orbit coupling or phonons, as the bare bands' conductivity masses, averaged over each edge's carriers at 300 K", "program": "The DFT code and BoltzTraP2 26.3.1", "known_error": "We have no test on bands as narrow as its holes', whose masses depend strongly on the functional, and whose real carriers often hop as small polarons, while in our tests the electrons' masses of 12 semiconductors were 8% off HSE06's."}, "notes": ["A carrier's mass is the harmonic mean over directions.", "The distance to the next band is the least at one k-point, among the states within 0.1 eV of the edge.", "Coordinates of k are in the reciprocal axes of the conventional cell.", "The remaining notes are on the crystal's structure and ground state.", "The gap in r²SCAN is typically 20 to 30% too narrow, by our tests."], "values": {"electron_mass_mₑ": 0.45, "electron_masses_by_direction_mₑ": {"normal to the ab plane": 0.37, "along b": 0.48, "along a": 0.51}, "electron_density_of_states_mass_mₑ": 0.44, "effective_density_of_conduction_states_at_300_K_per_cm3": 7.3e+18, "conduction_bottom_at": "Γ", "distance_to_the_next_conduction_band_eV": 1.86, "hole_mass_mₑ": 12, "hole_masses_by_direction_mₑ": {"at 22° from the normal to the ab plane": 10, "along b": 12, "at 3° from [10−1]": 16}, "hole_density_of_states_mass_mₑ": 13, "effective_density_of_valence_states_at_300_K_per_cm3": 1.1e+21, "valence_top_at": "near k = (0.03, 0.66, 0.01)", "distance_to_the_next_valence_band_eV": 0.0}, "measured": ["Measured on BaSnO3 (cubic perovskite, Pm-3m): electron mass 0.36 m_e (film, 7.6e+20 carriers per cm³, heavily n-type doped, nonparabolic band).", "Measured on BaSnO3 (cubic perovskite, Pm-3m): electron mass 0.19 m_e (film, 1.6e+19 carriers per cm³, at or below this carrier density).", "Measured on BaSnO3 (phase not stated): electron mass 0.19 m_e (film, La-doped, extrapolated to conduction band minimum, IR spectroscopy and ellipsometry).", "Measured on BaSnO3 (Pm-3m): electron mass 0.4 m_e (film, 298 K, from thermopower versus carrier density, La-doped, thermopower modulation).", "Measured on BaSnO3 (cubic perovskite, Pm-3m): electron mass 0.19 m_e (film, 1.6e+19 carriers per cm³, n-type, at or below this carrier density)."], "structure": {"cell": {"a": 11.538, "b": 10.498, "c": 5.513, "beta": 92.67}, "sites": [["Ba", "8f", 0.2062, 0.1089, 0.2906], ["Sn", "4e", 0, 0.4247, 0.25], ["Sn", "4e", 0, 0.7503, 0.25], ["O", "8f", 0.0937, 0.2959, 0.4479], ["O", "8f", 0.0929, 0.4267, 0.928], ["O", "8f", 0.129, 0.1321, 0.8497]], "relaxed_in": "r²SCAN", "starting_structure": "a calculated one from the Alexandria database"}, "ground_state": {"method": "r²SCAN", "program": "dft", "energy_above_hull_meV_per_atom": 136, "magnetic_order": "none"}, "notes_on_the_results": {"notes": ["The remaining notes are on the crystal's structure and ground state.", "The crystal lies 136 meV per atom above another structure of this formula, a measured one (COD 1538370) in space group Pm-3m."]}, "run_times": {"this_property": ["r²SCAN single point with band energies, 6 runs (20 atoms, 30 k-points): from 9 s (bands at 49 k-points) to 49 s (bands at 299 k-points) on 16 vCPUs (AMD EPYC), summing to 2.6 min.", "r²SCAN single point with band energies (20 atoms, 30 k-points, bands at 1 k-point): 14 s on 4 vCPUs (AMD EPYC).", "BoltzTraP2, band interpolation and Boltzmann transport (20 atoms, 8 bands, 492 irreducible k-points): 28 s on 4 vCPUs (AMD EPYC).", "Together these used 44 vCPU-minutes."]}}